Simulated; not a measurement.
{"formula": "NaHg2InS4", "space_group": "I-42m", "property": "relaxed structure and formation energy", "method": {"name": "r²SCAN+rVV10", "program": "dft"}, "notes": ["A learned potential took the relaxation's first steps, and DFT finished it. No distortion of lower symmetry was looked for, except any that an order of spins or orbitals brings, so the crystal may be unstable against one.", "The values with spin–orbit coupling rest on a further run, with no atom moved. All the others leave it out.", "The hull is built from a list of measured and predicted phases of these elements, in the same method. Most of those were relaxed by a learned potential and then loosely by DFT, which in a few left the potential's cell as it was.", "Our list of phases has no other structure of this formula, so none was compared.", "Without spin–orbit coupling, a narrow gap in r²SCAN+rVV10 of a compound of Sb, Te, Hg or Tl can be too wide as well as too narrow."], "values": {"formation_energy_eV_per_atom": -0.61, "energy_above_hull_meV_per_atom": 71, "cohesive_energy_eV_per_atom": 2.81, "band_gap_eV": 0.97, "gap_is_direct": true, "least_direct_gap_eV": 0.97, "density_g_per_cm3": 5.35, "volume_Å3_per_atom": 25.87, "magnetic_order": "none", "formation_energy_with_spin_orbit_eV_per_atom": -0.615, "band_gap_with_spin_orbit_eV": 0.96, "least_direct_gap_with_spin_orbit_eV": 0.96, "dimensions_of_bonding": 3, "is_polar": false, "nearest_neighbours_Å": {"In–S": 2.46, "Hg–S": 2.57, "Na–S": 2.68}, "neighbours": {"Na": "4 S at 2.68 Å [NaS₄ tetrahedron, angles 106 to 117°]", "Hg": "4 S at 2.57 Å [HgS₄ tetrahedron, angles 107 to 115°]", "In": "4 S at 2.46 Å [InS₄ tetrahedron]", "S": "1 In at 2.46 Å, 2 Hg at 2.57 Å and 1 Na at 2.68 Å"}, "lowest_mixture_of_other_formulas": [{"formula": "HgS", "space_group": "P3_221", "share_of_atoms": 0.5, "formation_energy_eV_per_atom": -0.242, "structure_is_from": "the Materials Project"}, {"formula": "NaInS2", "space_group": "R-3m", "share_of_atoms": 0.5, "formation_energy_eV_per_atom": -1.121, "structure_is_from": "the Materials Project"}], "energy_above_that_mixture_meV_per_atom": 71}, "structure": {"cell": {"a": 6.113, "c": 11.075}, "sites": [["Na", "2a", 0, 0, 0], ["Hg", "4d", 0, 0.5, 0.25], ["In", "2b", 0, 0, 0.5], ["S", "8i", 0.2351, 0.2351, 0.3744]], "relaxed_in": "r²SCAN+rVV10", "before_relaxation": {"source": "a calculated one from the Alexandria database", "space_group": "I-42m", "cell": {"a": 6.169, "c": 11.405}, "sites": [["Na", "2a", 0, 0, 0], ["Hg", "4d", 0, 0.5, 0.25], ["In", "2b", 0, 0, 0.5], ["S", "8i", 0.2341, 0.2341, 0.3745]]}}, "notes_on_the_results": {"notes": ["Through its 4 S, Na shares corners with 8 Hg and 4 In. Through its 4 S, Hg shares corners with 4 Na, 4 Hg (Hg–S–Hg 115°) and 4 In. Through its 4 S, In shares corners with 4 Na and 8 Hg.", "The formation energy is relative to bcc Na, solid Hg, fcc In and orthorhombic S₈.", "No moments survive from a start with parallel spins.", "The band gap is direct, at Γ."], "on_the_method": {"known_error": "On compounds with a large volume per atom in our tests, it missed measured formation enthalpies by 0.06 eV per atom and volumes by 1.7% on average. Its competing phases and elements may have used any of our builds. Put on one zero, their energies agreed within 0.13 meV per atom in nine of ten, but about one magnetic run in fifty ended in another state."}}, "run_times": {"relaxation_and_ground_state": ["The learned potential PET-MAD, first guess at the structure, which DFT may not use (8 atoms): 13 s on 4 vCPUs (AMD EPYC).", "r²SCAN+rVV10 single point, 4 runs (8 atoms): from 10 s (75 k-points) to 23 s (75 k-points, spin-polarised) on 4 vCPUs (Intel Xeon), summing to 70 s.", "r²SCAN+rVV10 relaxation (8 atoms, 5×5×5 k-mesh, 5 steps): 25 s on 4 vCPUs (Intel Xeon).", "r²SCAN+rVV10 single point with band energies, 2 runs (8 atoms, 5×5×5 k-mesh): 11 s (bands at 3 k-points) and 27 s (bands at 70 k-points) on 4 vCPUs (Intel Xeon).", "r²SCAN+rVV10+SOC single point with band energies (8 atoms, 75 k-points, bands at 8 k-points): 11 s on 16 vCPUs (Intel Xeon).", "Together these used 13 vCPU-minutes."]}}